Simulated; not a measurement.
{"formula": "ScIr5Al4", "space_group": "P4/mmm", "property": "relaxed structure and formation energy", "method": {"name": "r²SCAN", "program": "our DFT code", "known_error": "On alloys and other crystals with few anions or none in our tests, it missed measured formation enthalpies by 0.05 eV per atom and volumes by 1.5% on average. Its competing phases and elements may have used one too. Put on one zero, their energies agreed within 0.13 meV per atom in nine of ten, but about one magnetic run in fifty ended in another state."}, "notes": ["A learned potential took the relaxation's first steps, and DFT finished it. No distortion of lower symmetry was looked for, except any that an order of spins or orbitals brings, so the crystal may be unstable against one.", "The values with spin–orbit coupling rest on a further run, with no atom moved. All the others leave it out. In our tests on six compounds, our DFT code and VASP differed by 0.01 eV per atom on average in the coupling's effect on the formation energy.", "The hull is built from a list of measured and predicted phases of these elements, in the same method. Most of those were relaxed by a learned potential and then loosely by DFT, which in a few left the potential's cell as it was.", "In our tests the cohesive energies of 22 transition metals missed by 0.4 eV per atom on average, and a compound carries its elements' errors in proportion.", "The states at the Fermi level are averaged over about 0.1 eV.", "A label such as Ir1 counts that element's sites, in the structure's order.", "The formation energy is relative to hcp Sc (ferromagnetic in r²SCAN, unlike the real metal; the moments lower that metal by about 40 meV per Sc atom), fcc Ir and fcc Al.", "Our list of phases has no other structure of this formula, so none was compared."], "values": {"formation_energy_eV_per_atom": -1.05, "energy_above_hull_meV_per_atom": 12, "cohesive_energy_eV_per_atom": 6.45, "band_gap_eV": 0.0, "states_at_fermi_level_per_eV_per_atom": 0.3, "unenhanced_sommerfeld_coefficient_mJ_per_K2_per_mol_of_atoms": 0.71, "density_g_per_cm3": 13.14, "volume_Å3_per_atom": 14.08, "magnetic_order": "none", "formation_energy_with_spin_orbit_eV_per_atom": -1.023, "band_gap_with_spin_orbit_eV": 0.0, "states_at_fermi_level_with_spin_orbit_per_eV_per_atom": 0.34, "dimensions_of_bonding": 3, "is_polar": false, "nearest_neighbours_Å": {"Ir–Al": 2.55, "Sc–Ir": 2.83}, "neighbours": {"Sc": "8 Ir at 2.83 Å and 4 Sc at 2.98 Å", "Ir1": "8 Al at 2.60 Å and 6 Ir (4 at 2.98 and 2 at 2.99 Å)", "Ir2": "4 Al at 2.55 Å, 4 Sc at 2.83 Å and 5 Ir (4 at 2.98 and 1 at 3.03 Å)", "Ir3": "8 Al (4 at 2.57 and 4 at 2.65 Å) and 6 Ir (4 at 2.98, 1 at 2.99 and 1 at 3.03 Å)", "Al1": "8 Ir (4 at 2.55 and 4 at 2.65 Å) and 4 Al at 2.98 Å", "Al2": "8 Ir (4 at 2.57 and 4 at 2.60 Å) and 6 Al (4 at 2.98, 1 at 3.04 and 1 at 3.07 Å)"}, "shortest_distances_of_other_pairs_Å": {"Sc–Al": 3.32}, "lowest_mixture_of_other_formulas": [{"formula": "ScIr4Al3", "space_group": "P4/mmm", "share_of_atoms": 0.8, "formation_energy_eV_per_atom": -1.067, "structure_is_from": "Alexandria"}, {"formula": "IrAl", "space_group": "Pm-3m", "share_of_atoms": 0.2, "formation_energy_eV_per_atom": -1.037, "structure_is_from": "the Materials Project"}], "energy_above_that_mixture_meV_per_atom": 12}, "structure": {"cell": {"a": 2.981, "c": 15.838}, "sites": [["Sc", "1a", 0, 0, 0], ["Ir", "1d", 0.5, 0.5, 0.5], ["Ir", "2h", 0.5, 0.5, 0.1196], ["Ir", "2h", 0.5, 0.5, 0.3111], ["Al", "2g", 0, 0, 0.2099], ["Al", "2g", 0, 0, 0.4039]], "relaxed_in": "r²SCAN", "before_relaxation": {"source": "a calculated one from the Alexandria database", "space_group": "P4/mmm", "cell": {"a": 2.992, "c": 16.073}, "sites": [["Sc", "1a", 0, 0, 0], ["Ir", "1d", 0.5, 0.5, 0.5], ["Ir", "2h", 0.5, 0.5, 0.1193], ["Ir", "2h", 0.5, 0.5, 0.311], ["Al", "2g", 0, 0, 0.2096], ["Al", "2g", 0, 0, 0.4037]]}}, "notes_on_the_results": {"notes": ["No lower state came from starting with parallel or opposed spins."]}, "run_times": {"relaxation_and_ground_state": ["The learned potential PET-MAD, first guess at the structure, which DFT may not use (10 atoms): 10 s on 4 vCPUs (Intel Xeon).", "Our DFT code, r²SCAN single point, 7 runs (10 atoms): from 11 s (288 k-points, light settings) to 39 s (288 k-points, spin-polarised, light settings) on 4 vCPUs (AMD EPYC), summing to 2.2 min.", "Our DFT code, r²SCAN single point, 4 runs (20 atoms, 144 k-points, spin-polarised, light settings): 10 to 19 s each on 16 vCPUs (AMD EPYC), summing to 61 s.", "Our DFT code, r²SCAN relaxation (10 atoms, 288 k-points, 9 steps): 29 s on 4 vCPUs (AMD EPYC).", "Our DFT code, r²SCAN relaxation (10 atoms, 676 k-points, 5 steps): 13 s on 16 vCPUs (AMD EPYC).", "Our DFT code, r²SCAN single point with band energies (10 atoms, 507 k-points, bands at 169 k-points): 8 s on 16 vCPUs (AMD EPYC).", "Our DFT code, r²SCAN single point with density of states (10 atoms, 162 k-points, 1,296-point k-mesh for the density of states): 18 s on 4 vCPUs (AMD EPYC).", "Our DFT code, r²SCAN+SOC single point with density of states (10 atoms, 162 k-points, 1,296-point k-mesh for the density of states): 22 s on 16 vCPUs (AMD EPYC).", "Together these used 40 vCPU-minutes."]}}